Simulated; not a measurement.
{"title": "A matched pair for the selective deposition of HfO₂: HfCp(NMe₂)₃, with nPrCOOH as the inhibitor, on Cu(111) and on HfO₂", "precursor": "HfCp(NMe₂)₃ [(cyclopentadienyl)tris(dimethylamido)hafnium]", "inhibitor": "nPrCOOH [butanoic acid]", "co-reactant": "H₂O [water]", "series": ["Selective deposition: HfCp(NMe₂)₃ [(cyclopentadienyl)tris(dimethylamido)hafnium], after each inhibitor, on two surfaces. The first is bare Cu(111), and the second is amorphous HfO₂ with 6.7 OH per nm²"], "method": "Plane-wave PAW DFT, on periodic slabs. Learned potentials quenched any glass and proposed the poses and paths, and r²SCAN+rVV10 refined the lowest, so it gives the structures, bond lengths and charges. The other functionals' energies are single points on those structures, with hybrids only where the slab has a gap. A lower pose or path may exist, and only a few sorts of first reaction were searched. On a layer those were up to three sorts at what is left of the surface, and one attack on the inhibitor.", "known_errors": "Such calculations failed our test of whether they predict a measured selectivity. A kinetic rule, which we fixed beforehand, turned their energies into a call of growth on one surface, on the other, or with no selectivity. It was right for 22 of 50 published cases (44%), where always saying “no selectivity” is right for 25. Of the 25 selective cases it got 6 and had 3 backwards, and it called 9 of the other 25 selective. Where all the functionals agreed it was right for 19 of 38. On 24 further cases it got 11, as does that same guess. This tests the slabs, the energies and that rule together, and says nothing of any one energy's accuracy. The simpler comparisons of rates that are given here weren't tested themselves, and neither they nor the methods' agreement should be read as a forecast of whether or where a film grows. Each surface is one small, ideal patch, which is taken to stay as it is. A rate is that of the most reactive site that was found, however scarce, so a face with few such sites can seem as reactive as one with many. Steps, grain boundaries, dirt, later reactions, the precursor's decomposition in the gas and the growth of nuclei are left out, so a ratio of first steps' rates isn't a film's selectivity. This method's transition states missed our check against measurements: r²SCAN+rVV10 put 18 of 19, mostly of small molecules on silicon and metals, lower against the gas than experiments do, and was off by 0.38 eV on average (76% of their mean size, or 3.7 decades in a rate at 250 °C), and rev-vdW-DF2 by 0.30 eV (59%). A second check judged r²SCAN+rVV10's mean errors by pass marks that we fixed beforehand. Its measurements are mostly of small molecules, and its desorptions mostly of weakly bound ones, near 200 K. The 55 free-energy barriers to desorption from metals were 22% off, mostly too high, which passes, but is no better than guessing one value for all (rev-vdW-DF2 was 30% off, mostly too low, and misses). Without Au and Ag r²SCAN+rVV10's error is 32%, which would miss. The 31 on bare oxides and graphite were 18% off, which passes (rev-vdW-DF2 was 29% off, and misses). The 20 prefactors of desorption were 1.5 decades off, mostly too high, which only just passes, but is no better than guessing one value for all. The 16 free-energy barriers to a first reaction on metals were 26% off, mostly too low, which misses (rev-vdW-DF2 was 26% off, mostly too low, and misses). The 14 free-energy barriers to a layer's decomposition on metals were 51% off, mostly too high, which misses, and is no better than guessing one value for all (rev-vdW-DF2 was 50% off, and misses). The worst was four times too high, in a perfect layer that left its fragments no free site, and 3 more layers gave no value. The 10 chances that a precursor reacts at a collision were 4.2 decades off, too high in 8, which misses, and is no better than guessing one value for all (rev-vdW-DF2 was 4.0 decades off, too high in 8, and misses). About half of those references are our estimates from the dose that saturates a face, whereas the calculation is for its best site. The 12 chances that H₂ or CH₄ reacts at a collision with a metal were 1.6 decades off, too high in 12, which passes (rev-vdW-DF2 was 1.0 decades off, too high in 10, and passes). The 43 full layers' densities were 27% off, which misses. On metals the outcome was right for 42 of 43 molecules that react on heating, and 18 of 27 that leave whole, which misses. Another 5 of its slowest cases hadn't ended. No rate was checked for a precursor of Mo, Ru or Hf, on a native oxide, or for any precursor on a layer.", "definitions": "Energies are electronic ones, in eV, with no zero-point term. A binding energy, a top and a reaction energy count from the surface and the molecule apart, and are negative where they lie lower. A reaction's top is its highest saddle, or what stands in for one, and its products may lie higher still. Its barrier is that top above the whole molecule's bound state, as it's given. No barrier was searched between that state and the gas or a path's start, so the desorption barrier is taken as the binding's size. A reaction's values are those of the site where its path was followed, and its product may lie lower at another. A table of the fastest reaction's rates takes each method's own fastest at each temperature. But on a layer each reaction's way in from the gas was followed too, and gives the top where it's the harder step. A layer's loss counts from the intact layer, with any co-reactant apart. It's that of one of the better-held molecules, so a weaker one may go sooner, and the last ones later. A method that has no value for it is given r²SCAN+rVV10's in the fates. Those and the uptakes are a freshly dosed layer's, before any co-reactant. A star marks what is bound to the surface, and ·H a molecule or ligand that has taken up a hydrogen.", "rates": {"about": "Rates are by transition-state theory, from each named method's energies on r²SCAN+rVV10's structures, with a value for each temperature. The spread is the range of the methods' logarithms. rev-vdW-DF2 and optB88-vdW are close kin, so their agreement shows little. Gases are ideal, with their translation, rigid rotation, symmetry number and spin. Calculated vibrations are r²SCAN+rVV10's harmonic ones, of the whole molecule and of the surface's light atoms that it engages. A small imaginary one counts as real, and any under 50 cm⁻¹ is raised to that. Estimated vibrations come from a rule of ours, which turns a gas's rigid motions into soft vibrations and is fitted to calculated ones, so their prefactors are only typical ones. On 919 calculated states, most of them outside that fit, it misses the free energy's thermal part by 12% on average (about 13-fold in a rate at 280 °C), and by far more with bulky ligands, so it's shifted to match a like calculated state where there is one. For a bulky precursor that is bonded or reacting on an insulator's layer, that shift instead comes from fits of ours to how tightly its structure is held, made on about 4,000 calculated states. With each face left out in turn, they miss those states' thermal part by 5% on average (about threefold in a rate at 250 °C). They're less sure in the most crowded states, and at a top that is no saddle. On a conductor's layer the same fits are used, and are less sure, since they were made on insulators. They're corrected there by half of their mean miss on the clean face, for that precursor or else for others. Every site is taken to cover 0.2 nm², to match the calculated one, to ignore its neighbours and to trap each molecule that strikes it while it's empty. Desorption follows from that by detailed balance. “At once” marks a constant over kT/h, about 10¹³ s⁻¹, where this theory fails and no spread is given. A reaction's rate is how fast an unreacted site is converted for good, if that were its only reaction. A product can fall back until its by-product leaves, or until a further step uses it up, which is assumed to take a second. Only the time that a site spends unreacted is counted, so a rate can exceed that step's. A reaction with no barrier, whose product lies below the bound molecule, is taken straight from the gas, with no wait as that molecule, so its rate is an upper limit. A layer's group that leaves as a molecule counts as lost only once it's in the gas. An H atom that splits off an arriving molecule on a metal is assumed not to return. The rate includes the wait for a molecule, so it can't exceed the collisions, and methods that all reach that limit may still differ on the barrier. Tunnelling, other conformers and a weakly bound molecule's free gliding are left out, so the spread isn't the whole error. These are single steps on an ideal face, and not rates of growth.", "celsius": [150, 250, 350], "pressures_Pa": {"precursor": 10, "inhibitor": 100, "co-reactant": 100}}, "surfaces": {"Cu(111)": {"is": "bare Cu(111)", "work_function_eV": {"r²SCAN+rVV10": 4.93}}, "HfO₂": {"is": "amorphous HfO₂ with 6.7 OH per nm²", "note": "This is one patch of 1.2 nm² of one glass, whose sites differ from each other and from other patches'.", "slab's_band_edges_from_the_vacuum_eV": {"r²SCAN+rVV10": {"highest_filled": -5.69, "lowest_empty": -1.4}, "HSE06-D3(BJ)": {"highest_filled": -6.39, "lowest_empty": -1.07}}}}, "precursor_on_the_clean_surfaces": {"Cu(111)": {"cell": "0.88 nm², 64 atoms before the gas, 4×4 k-points and 510 eV", "doubts": ["Some of these results are doubtful; see the notes after them."], "whole_molecule": {"held_by": "3 bonds between its N and the face's Cu and 3 bonds between its Hf and the face's Cu", "shortest_distances_Å": {"its N to the face's Cu": 2.24, "its Hf to the face's Cu": 3.09}, "its_most_stretched_bond": "Hf–N, by 4%", "bader_charge_of_the_bound_molecule_e": 0.0, "binding_energy_eV": {"r²SCAN+rVV10": -1.37, "rev-vdW-DF2": -0.8, "optB88-vdW": -1.01, "spread": "0.57 eV (42%)"}, "vibrations": "calculated", "desorption": {"log10_prefactor_per_second_at_250_C": 21.4, "log10_rate_constant_per_second": {"r²SCAN+rVV10": [5.9, 8.9, 10.8], "rev-vdW-DF2": [12.6, "at once", "at once"], "optB88-vdW": [10.1, 12.3, "at once"], "spread": [6.7, null, null]}}}, "fastest_reaction_by_r²SCAN+rVV10_at_250_C": {"equation": "HfCp(NMe₂)₃ → C₁₁H₂₂HfN₃* + H*, by C–H scission", "doubts": ["Some of these results are doubtful; see the notes after them."], "sort": "scission of one of its C–H bonds", "lengths_at_its_top_Å": {"C–H, parting": 1.83}, "bader_charge_of_the_gas's_atoms_at_its_end_e": 0.03, "reaction_energy_eV": {"r²SCAN+rVV10": -0.87, "rev-vdW-DF2": -0.5, "optB88-vdW": -0.7, "spread": "0.37 eV (43%)"}, "vibrations": "calculated", "log10_prefactor_per_second_at_250_C": 15.0, "notes_on_the_results": {"doubts": ["By r²SCAN+rVV10 at 250 °C its H could return within a second, so its rate holds only if that H is carried off."]}}, "other_reactions": [{"equation": "HfCp(NMe₂)₃ → Hf(C₅H₅)(NMe₂)₂* + NMe₂*", "doubts": ["Some of these results are doubtful; see the notes after them."], "r²SCAN+rVV10": {"reaction_energy_eV": -1.3}, "notes_on_the_results": {"doubts": ["At 250 °C its product mostly falls back.", "On its path the molecule comes near its periodic image, so the values include that contact."]}}, {"equation": "HfCp(NMe₂)₃ → Hf(NMe₂)₃* + C₅H₅*", "doubts": ["Some of these results are doubtful; see the notes after them."], "r²SCAN+rVV10": {"reaction_energy_eV": -1.75}, "notes_on_the_results": {"doubts": ["Another proposed path, which might be lower, came to nothing in DFT.", "On its path the molecule comes near its periodic image, so the values include that contact.", "Its reaction energy is that of a lower form of the product, to which no way was calculated."]}}], "notes_on_the_results": {"doubts": ["The bound molecule comes within 2.3 Å of its periodic image, so its energy includes that contact."]}}, "HfO₂": {"cell": "1.19 nm², 105 atoms before the gas, 1×1 k-points and 540 eV", "doubts": ["Some of these results are doubtful; see the notes after them."], "whole_molecule": {"held_by": "1 bond between its Hf and the face's O, 1 bond between its N and the face's Hf and 1 hydrogen bond between its N and the face's H", "shortest_distances_Å": {"its Hf to the face's O": 2.12, "its N to the face's Hf": 2.43, "its N to the face's H": 1.7}, "its_most_stretched_bond": "Hf–N, by 14%", "bader_charge_of_the_bound_molecule_e": 0.07, "binding_energy_eV": {"r²SCAN+rVV10": -1.75, "rev-vdW-DF2": -1.42, "optB88-vdW": -1.76, "HSE06-D3(BJ)": -1.78, "ωB97M-V": -1.88, "spread": "0.46 eV (26%)"}, "vibrations": "calculated"}, "fastest_reaction_by_r²SCAN+rVV10_at_250_C": {"equation": "O–H* + HfCp(NMe₂)₃ → O–Hf(C₅H₅)(NMe₂)₂* + HNMe₂", "doubts": ["Some of these results are doubtful; see the notes after them."], "sort": "exchange of its NMe₂ with the face's O–H", "lengths_at_its_top_Å": {"O–H, parting": 1.12, "H–N, forming": 1.45, "Hf–O, forming": 2.11}, "reaction_energy_with_the_by_product_in_the_gas_eV": {"r²SCAN+rVV10": -1.68, "rev-vdW-DF2": -1.4, "optB88-vdW": -1.63, "HSE06-D3(BJ)": -1.87, "ωB97M-V": -1.83, "spread": "0.47 eV (28%)"}, "the_same_with_the_product_settled_to_a_lower_form_which_the_rates_do_not_use_eV": {"r²SCAN+rVV10": -1.89, "rev-vdW-DF2": -1.62, "optB88-vdW": -1.85, "HSE06-D3(BJ)": -2.09, "ωB97M-V": -2.02, "spread": "0.47 eV (25%)"}, "desorption_barrier_of_the_by_product_eV": {"r²SCAN+rVV10": 0.79, "rev-vdW-DF2": 0.63, "optB88-vdW": 0.79, "HSE06-D3(BJ)": 0.6, "ωB97M-V": 0.87, "spread": "0.27 eV (34%)"}, "vibrations": "calculated", "log10_prefactor_per_second_at_250_C": 12.5, "notes_on_the_results": {"doubts": ["Another proposed path, which might be lower, came to nothing in DFT."]}}, "other_reactions": [{"equation": "HfCp(NMe₂)₃ → Hf(C₅H₅)(NMe₂)₂* + NMe₂*", "doubts": ["Some of these results are doubtful; see the notes after them."], "r²SCAN+rVV10": {"reaction_energy_eV": -1.46}, "notes_on_the_results": {"doubts": ["No barrier was found.", "At 250 °C its product mostly falls back.", "Its path starts from a shallow minimum 1.08 eV above the bound molecule in r²SCAN+rVV10, so a molecule that has settled needs at least that much.", "On its path the molecule comes near its periodic image, so the values include that contact.", "Its reaction energy is that of a lower form of the product, to which no way was calculated."]}}, {"equation": "O–H* + HfCp(NMe₂)₃ → O–Hf(NMe₂)₃* + CpH", "doubts": ["Some of these results are doubtful; see the notes after them."], "r²SCAN+rVV10": {"reaction_energy_with_the_by_product_in_the_gas_eV": -0.36, "the_same_with_the_product_settled_to_a_lower_form_which_the_rates_do_not_use_eV": -1.19}, "notes_on_the_results": {"doubts": ["On its path the molecule comes near its periodic image, so the values include that contact."]}}], "notes_on_the_results": {"doubts": ["The face has rearranged under the bound molecule, in that 1 of its Hf–O bonds parted. The binding includes that, and no barrier to it was searched for."]}}}, "inhibitor_on_the_clean_surfaces": {"Cu(111)": {"cell": "0.88 nm², 64 atoms before the gas, 4×4 k-points and 540 eV", "whole_molecule": {"held_by": "1 bond between its O and the face's Cu", "shortest_distances_Å": {"its O to the face's Cu": 2.07}, "bader_charge_of_the_bound_molecule_e": -0.05, "binding_energy_eV": {"r²SCAN+rVV10": -0.82, "rev-vdW-DF2": -0.58, "optB88-vdW": -0.69, "spread": "0.24 eV (29%)"}, "vibrations": "calculated", "desorption": {"log10_prefactor_per_second_at_250_C": 16.8, "log10_rate_constant_per_second": {"r²SCAN+rVV10": [7.9, 9.7, 10.8], "rev-vdW-DF2": [10.8, 11.9, 12.7], "optB88-vdW": [9.5, 10.9, 11.9], "spread": [2.9, 2.2, 1.9]}}}, "fastest_reaction_by_r²SCAN+rVV10_at_250_C": {"equation": "nPrCOOH → C₄H₇O₂* + H*, by O–H scission", "doubts": ["Some of these results are doubtful; see the notes after them."], "sort": "scission of its O–H bond", "lengths_at_its_top_Å": {"O–H, parting": 1.47}, "bader_charge_of_the_gas's_atoms_at_its_end_e": -0.96, "reaction_energy_eV": {"r²SCAN+rVV10": -1.3, "rev-vdW-DF2": -0.83, "optB88-vdW": -0.94, "spread": "0.47 eV (36%)"}, "vibrations": "calculated", "log10_prefactor_per_second_at_250_C": 12.8, "notes_on_the_results": {"doubts": ["By r²SCAN+rVV10 at 250 °C its H could return within a second, so its rate holds only if that H is carried off.", "Its reaction energy is that of a lower form of the product, to which no way was calculated."]}}, "other_reactions": [{"equation": "nPrCOOH → C₄H₇O₂* + H*, by C–H scission", "doubts": ["Some of these results are doubtful; see the notes after them."], "r²SCAN+rVV10": {"reaction_energy_eV": -0.32}, "notes_on_the_results": {"doubts": ["Its reaction energy is that of a lower form of the product, to which no way was calculated."]}}]}, "HfO₂": {"cell": "1.19 nm², 105 atoms before the gas, 1×1 k-points and 540 eV", "whole_molecule": {"held_by": "1 bond between its O and the face's Hf and 1 hydrogen bond between its H and the face's O", "shortest_distances_Å": {"its O to the face's Hf": 2.34, "its H to the face's O": 1.56}, "its_most_stretched_bond": "O–H, by 6%", "bader_charge_of_the_bound_molecule_e": -0.04, "binding_energy_eV": {"r²SCAN+rVV10": -1.59, "rev-vdW-DF2": -1.33, "optB88-vdW": -1.56, "HSE06-D3(BJ)": -1.6, "ωB97M-V": -1.61, "spread": "0.28 eV (18%)"}, "vibrations": "calculated", "desorption": {"log10_prefactor_per_second_at_250_C": 18.4, "log10_rate_constant_per_second": {"r²SCAN+rVV10": [0.3, 3.8, 6.1], "rev-vdW-DF2": [3.4, 6.3, 8.2], "optB88-vdW": [0.7, 4.1, 6.4], "HSE06-D3(BJ)": [0.3, 3.7, 6.1], "ωB97M-V": [0.0, 3.6, 6.0], "spread": [3.4, 2.7, 2.2]}}}, "fastest_reaction_by_r²SCAN+rVV10_at_250_C": {"equation": "OH* + nPrCOOH → C₄H₇O₂* + H₂O (one of its paths)", "sort": "condensation of its O–H with the face's O–H group", "lengths_at_its_top_Å": {"O–H, parting": 1.16, "H–O, forming": 1.25, "Hf–O, forming": 2.23}, "reaction_energy_with_the_by_product_in_the_gas_eV": {"r²SCAN+rVV10": -0.79, "rev-vdW-DF2": -0.65, "optB88-vdW": -0.81, "HSE06-D3(BJ)": -0.81, "ωB97M-V": -0.81, "spread": "0.16 eV (20%)"}, "desorption_barrier_of_the_by_product_eV": {"r²SCAN+rVV10": 0.65, "rev-vdW-DF2": 0.52, "optB88-vdW": 0.56, "HSE06-D3(BJ)": 0.63, "ωB97M-V": 0.56, "spread": "0.13 eV (20%)"}, "vibrations": "calculated and estimated", "log10_prefactor_per_second_at_250_C": 13.0}, "other_reactions": [{"equation": "nPrCOOH → C₄H₇O₂* + H*, by O–H scission", "r²SCAN+rVV10": {"reaction_energy_eV": -1.73}, "notes_on_the_results": {"doubts": ["No barrier was found.", "At 250 °C its product mostly falls back."]}}, {"equation": "OH* + nPrCOOH → C₄H₇O₂* + H₂O (one of its paths)", "r²SCAN+rVV10": {"reaction_energy_with_the_by_product_in_the_gas_eV": -0.45}, "notes_on_the_results": {"doubts": ["No barrier was found."]}}]}}, "inhibitor_layers": {"Cu(111)": {"form": "a layer of C₄H₇O₂ from nPrCOOH, held by O–Cu bonds (nPrCOOH → C₄H₇O₂* + ½ H₂)", "molecules_in_the_cell": 9, "molecules_per_nm2": 6.1, "height_Å": 6.7, "bonds_to_the_face": {"O–Cu": {"for_each_molecule": 2.4, "mean_Å": 2.04}}, "share_of_the_face_hidden_from_above": 1.0, "widest_opening_from_above_Å": 0.2, "widest_opening_with_one_missing_Å": 2.0, "energy_of_adding_the_first_eV": {"r²SCAN+rVV10": -0.94, "rev-vdW-DF2": -0.63, "optB88-vdW": -0.78, "spread": "0.31 eV (33%)"}, "loss_by_heat": {"equation": "C₄H₇O₂* → C₄H₇O* + O*", "doubts": ["An acid's layer on a metal may also decompose by C–H scission, which wasn't searched, and so may go far sooner than this.", "Some of these results are doubtful; see the notes after them."], "reaction_energy_eV": {"r²SCAN+rVV10": 1.77, "rev-vdW-DF2": 1.84, "optB88-vdW": 1.86, "spread": "0.09 eV (5%)"}, "vibrations": "calculated and estimated", "log10_rate_of_crossing_its_top_per_molecule_per_second": {"r²SCAN+rVV10": [-12.6, -7.7, -4.3], "rev-vdW-DF2": [-12.4, -7.5, -4.2], "optB88-vdW": [-12.5, -7.6, -4.2], "spread": [0.2, 0.2, 0.1]}, "notes_on_the_results": {"doubts": ["By r²SCAN+rVV10 at 250 °C its product mostly falls back, so its rate of crossing is an upper limit on its decomposing by this path.", "In C₄H₇O₂* → C₄H₇O* + O* nothing was followed to the gas. Its products lie where the path ended, which may be far above their lowest places. So the molecule may decompose nearly as fast as it crosses that top."]}}, "loss_by_H₂O": {"equation": "C₄H₇O₂* + H₂O → nPrCOOH + OH*", "doubts": ["Some of these results are doubtful; see the notes after them."], "reaction_energy_with_the_by_product_in_the_gas_eV": {"r²SCAN+rVV10": 0.94, "rev-vdW-DF2": 0.73, "optB88-vdW": 0.97, "spread": "0.24 eV (26%)"}, "the_same_with_the_product_settled_to_a_lower_form_which_the_rates_do_not_use_eV": {"r²SCAN+rVV10": 0.47, "rev-vdW-DF2": 0.22, "optB88-vdW": 0.45, "spread": "0.25 eV (53%)"}, "vibrations": "calculated", "log10_rate_per_molecule_per_second": {"r²SCAN+rVV10": [-3.3, -2.0, -1.4], "rev-vdW-DF2": [-3.6, -2.5, -1.8], "optB88-vdW": [-3.6, -2.4, -1.6], "spread": [0.3, 0.5, 0.4]}, "notes_on_the_results": {"doubts": ["A stretch of its way has no located saddle, and a higher one may lie there.", "A path with a saddle 0.20 eV lower was passed over, for its poorer product or its other stages.", "This is of H₂O's binding. The face has rearranged under the bound molecule, in that 1 of its Cu–O bonds parted. The binding includes that, and no barrier to it was searched for."]}}}, "HfO₂": {"form": "a layer of C₄H₇O₂ from nPrCOOH, held by O–Hf bonds, in place of some of the face's OH (nPrCOOH + OH* → C₄H₇O₂* + H₂O)", "molecules_in_the_cell": 6, "molecules_per_nm2": 5.0, "height_Å": 4.4, "bonds_to_the_face": {"O–Hf": {"for_each_molecule": 2.2, "mean_Å": 2.21}, "C–Hf": {"for_each_molecule": 0.2, "mean_Å": 2.71}}, "share_of_the_face_hidden_from_above": 0.97, "widest_opening_from_above_Å": 0.7, "widest_opening_with_one_missing_Å": 3.1, "face's_protons_left_in_the_cell": {"O–H": 2}, "energy_of_adding_the_first_eV": {"r²SCAN+rVV10": -0.86, "rev-vdW-DF2": -0.7, "optB88-vdW": -0.86, "HSE06-D3(BJ)": -0.89, "ωB97M-V": -0.9, "spread": "0.20 eV (23%)"}, "loss_by_heat": {"equation": "C₄H₇O₂* + H* → nPrCOOH", "doubts": ["The step C₄H₇O₂* + H* → nPrCOOH uses up a cell's 2 remaining acidic H, so by itself it can take at most 2 of its 6 molecules, and only thins the layer.", "The step C₄H₇O₂* + H* → C₃H₈ + CO₂* uses up a cell's 2 remaining acidic H, so by itself it can take at most 2 of its 6 molecules, and only thins the layer.", "Some of these results are doubtful; see the notes after them."], "note": "In r²SCAN+rVV10 its top is crossed far faster than this, and the rate is set by the escape of what leaves.", "reaction_energy_with_the_by_product_adsorbed_eV": {"r²SCAN+rVV10": 1.4, "rev-vdW-DF2": 1.29, "optB88-vdW": 1.3, "HSE06-D3(BJ)": 1.46, "ωB97M-V": 1.47, "spread": "0.18 eV (13%)"}, "reaction_energy_with_the_by_product_in_the_gas_eV": {"r²SCAN+rVV10": 2.61, "rev-vdW-DF2": 2.27, "optB88-vdW": 2.64, "HSE06-D3(BJ)": 2.59, "ωB97M-V": 2.78, "spread": "0.51 eV (20%)"}, "vibrations": "calculated", "log10_rate_per_molecule_per_second": {"r²SCAN+rVV10": [-11.0, -5.2, -1.3], "rev-vdW-DF2": [-7.0, -2.0, 1.4], "optB88-vdW": [-11.4, -5.6, -1.6], "HSE06-D3(BJ)": [-10.9, -5.1, -1.2], "ωB97M-V": [-13.1, -6.9, -2.7], "spread": [6.1, 4.9, 4.1]}, "notes_on_the_results": {"doubts": ["The layer is crowded, in that its weakest molecule gains 0.7 eV less than a lone one in r²SCAN+rVV10. Any one molecule's loss can relieve that, so a fast loss may only thin the layer."]}}}}, "precursor_on_a_full_layer": {"Cu(111)": {"cell": "1.48 nm², with 225 atoms in the slab and its layer, 2×2 k-points and a cutoff of 540 eV", "not_searched": ["The clean face's reaction HfCp(NMe₂)₃ → Hf(NMe₂)₃* + C₅H₅* wasn't searched here."], "whole_molecule": {"held_by": "no bond or hydrogen bond, going by distances", "shortest_distances_Å": {"its H to an inhibitor's H": 2.21}, "height_of_its_Hf_above_the_undisturbed_layer's_highest_heavy_atom_Å": 3.9, "bader_charge_of_the_bound_molecule_e": 0.01, "binding_energy_eV": {"r²SCAN+rVV10": -0.55, "rev-vdW-DF2": -0.48, "optB88-vdW": -0.75, "spread": "0.27 eV (49%)"}, "vibrations": "estimated", "desorption": {"log10_rate_constant_per_second": {"r²SCAN+rVV10": ["at once", "at once", "at once"], "rev-vdW-DF2": ["at once", "at once", "at once"], "optB88-vdW": [11.5, 13.0, "at once"]}}}}, "HfO₂": {"cell": "1.19 nm², with 171 atoms in the slab and its layer, 1×1 k-points and a cutoff of 540 eV", "not_searched": ["The clean face's reaction O–H* + HfCp(NMe₂)₃ → O–Hf(NMe₂)₃* + CpH wasn't searched here.", "The clean face's reaction HfCp(NMe₂)₃ → Hf(C₅H₅)(NMe₂)₂* + NMe₂* wasn't searched here."], "whole_molecule": {"held_by": "no bond or hydrogen bond, going by distances", "shortest_distances_Å": {"its H to an inhibitor's H": 2.16}, "height_of_its_Hf_above_the_undisturbed_layer's_highest_heavy_atom_Å": 1.3, "bader_charge_of_the_bound_molecule_e": 0.01, "binding_energy_eV": {"r²SCAN+rVV10": -0.79, "rev-vdW-DF2": -0.64, "optB88-vdW": -1.07, "HSE06-D3(BJ)": -0.77, "ωB97M-V": -0.97, "spread": "0.43 eV (54%)"}, "vibrations": "estimated", "desorption": {"log10_prefactor_per_second_at_250_C": 19.1, "log10_rate_constant_per_second": {"r²SCAN+rVV10": [11.1, 12.6, "at once"], "rev-vdW-DF2": [12.8, "at once", "at once"], "optB88-vdW": [7.7, 9.9, 11.4], "HSE06-D3(BJ)": [11.2, 12.8, "at once"], "ωB97M-V": [8.8, 10.8, 12.1], "spread": [5.1, null, null]}}}}}, "precursor_on_a_layer_with_one_molecule_missing": {"Cu(111)": {"cell": "1.48 nm², with 212 atoms in the slab and its layer, 2×2 k-points and a cutoff of 540 eV", "not_searched": ["The clean face's reaction HfCp(NMe₂)₃ → Hf(NMe₂)₃* + C₅H₅* wasn't searched here."], "whole_molecule": {"held_by": "no bond or hydrogen bond, going by distances", "shortest_distances_Å": {"its H to an inhibitor's H": 2.22}, "height_of_its_Hf_above_the_undisturbed_layer's_highest_heavy_atom_Å": 3.2, "bader_charge_of_the_bound_molecule_e": 0.01, "binding_energy_eV": {"r²SCAN+rVV10": -0.61, "rev-vdW-DF2": -0.52, "optB88-vdW": -0.83, "spread": "0.31 eV (51%)"}, "vibrations": "estimated", "desorption": {"log10_rate_constant_per_second": {"r²SCAN+rVV10": ["at once", "at once", "at once"], "rev-vdW-DF2": ["at once", "at once", "at once"], "optB88-vdW": [10.5, 12.2, "at once"]}}}, "fastest_reaction_by_r²SCAN+rVV10_at_250_C": {"equation": "HfCp(NMe₂)₃ → C₁₁H₂₂HfN₃* + H*, by C–H scission", "doubts": ["Its way in between the inhibitors wasn't followed all the way from the gas, and may have a higher point.", "Some of these results are doubtful; see the notes after them."], "sort": "scission of one of its C–H bonds", "lengths_at_its_top_Å": {"C–H, parting": 1.88}, "vibrations": "estimated", "log10_prefactor_per_second_at_250_C": 9.8, "notes_on_the_results": {"doubts": ["Its saddle wasn't followed down to the reactants and the products.", "Its product has a HfC₁₁H₂₂N₃ with no bond to the face or the layer. Whether that would stay wasn't calculated.", "The search moved inhibitors by up to 1.7 Å across the face, and the energies include that. No barrier to those moves was calculated, so the layer may block more than this shows."]}}, "other_reactions": [{"equation": "HfCp(NMe₂)₃ → Hf(C₅H₅)(NMe₂)₂* + NMe₂*", "doubts": ["Its way in between the inhibitors wasn't followed all the way from the gas, and may have a higher point.", "Some of these results are doubtful; see the notes after them."], "notes_on_the_results": {"doubts": ["At 250 °C its product mostly falls back.", "Its saddle wasn't followed down to the reactants and the products.", "The search drew one of the face's own Cu atoms 5.4 Å up, and the energies include that. No barrier to that was calculated.", "The search drew one of the face's own Cu atoms 5.3 Å up in the products, and the energies include that. No barrier to that was calculated."]}}]}, "HfO₂": {"cell": "1.19 nm², with 160 atoms in the slab and its layer, 1×1 k-points and a cutoff of 540 eV", "not_searched": ["The clean face's reaction O–H* + HfCp(NMe₂)₃ → O–Hf(NMe₂)₃* + CpH wasn't searched here.", "The clean face's reaction HfCp(NMe₂)₃ → Hf(C₅H₅)(NMe₂)₂* + NMe₂* wasn't searched here."], "whole_molecule": {"held_by": "no bond or hydrogen bond, going by distances", "shortest_distances_Å": {"its H to an inhibitor's H": 2.07}, "height_of_its_Hf_above_the_undisturbed_layer's_highest_heavy_atom_Å": 0.6, "bader_charge_of_the_bound_molecule_e": 0.02, "binding_energy_eV": {"r²SCAN+rVV10": -0.98, "rev-vdW-DF2": -0.81, "optB88-vdW": -1.26, "HSE06-D3(BJ)": -0.97, "ωB97M-V": -1.16, "spread": "0.45 eV (46%)"}, "vibrations": "estimated", "desorption": {"log10_prefactor_per_second_at_250_C": 19.1, "log10_rate_constant_per_second": {"r²SCAN+rVV10": [8.8, 10.8, 12.1], "rev-vdW-DF2": [10.8, 12.4, "at once"], "optB88-vdW": [8.1, 9.8], "HSE06-D3(BJ)": [8.8, 10.8, 12.1], "ωB97M-V": [6.6, 9.0, 10.6]}}}, "fastest_reaction_by_r²SCAN+rVV10_at_250_C": {"equation": "O–H* + HfCp(NMe₂)₃ → O–Hf(C₅H₅)(NMe₂)₂* + HNMe₂", "doubts": ["Some of these results are doubtful; see the notes after them."], "sort": "exchange of its NMe₂ with the face's O–H", "lengths_at_its_top_Å": {"O–H, parting": 1.21, "H–N, forming": 1.34, "Hf–O, forming": 2.24}, "reaction_energy_with_the_by_product_in_the_gas_eV": {"r²SCAN+rVV10": -0.02, "rev-vdW-DF2": 0.09, "optB88-vdW": -0.32, "HSE06-D3(BJ)": -0.09, "ωB97M-V": -0.16, "spread": "0.41 eV"}, "vibrations": "calculated and estimated", "log10_prefactor_per_second_at_250_C": 10.6, "notes_on_the_results": {"doubts": ["Its saddle wasn't followed down to the reactants and the products.", "The search drew one of the face's own O atoms 2.6 Å up, and the energies include that. No barrier to that was calculated.", "The search drew one of the face's own O atoms 2.5 Å up in the products, and the energies include that. No barrier to that was calculated.", "Other bonds changed too, or an inhibitor was pushed up, and the energies include that."]}}}}, "comparison": {"about": "These are calculated steps on ideal slabs, and no forecast of whether or where a film grows, even where the methods agree. A rule that we built on such steps called 22 of 50 published cases of selective deposition rightly (44%), where always saying “no selectivity” gets 25. What follows comes from the same states as the rates above. The precursor's uptake is how often an empty site gains it for at least a second. Where the bound molecule stays that long, every collision is assumed to count, less any that a calculated saddle before that state turns back. Otherwise it's the collisions times the chance of its likeliest reaction that leaves its central atom there. It has a range where a product can fall back or carry that atom off, or where the whole molecule, if it ignored its neighbours, would fill most sites but leaves within a second, as the further step that uses that state up takes a second or no time. Where r²SCAN+rVV10 has a by-product leave within that second, its calculated exit is the further step, and gives no range. By our own criterion the inhibitor stays where a lone molecule takes the layer's form within 100 s at 100 Pa, and then can't return to the gas within a second. A form that loses an H to a metal, or an acidic one to a bare metallic nitride's N or a metal's adsorbed O (whose hop to the metal is assumed), stays instead unless it's over 0.2 eV uphill in free energy, with that H adsorbed or gone as H₂ at 0.1 Pa, and always where we lack the H's energy. The layer is then taken to be complete, unless heat removes one of its molecules, or takes one over the top of a scission on a metal (other than a β hydrogen's), within a second, which may only thin it, and the precursor then has no rate. Nor has it where a form that wouldn't last crosses such a top, or loses one of two fragments other than H, sooner than it returns to the gas. Otherwise, where no form stays the surface is taken to be clean, though a few molecules may still break there, and where only another form does, whose layer wasn't calculated, the precursor has no rate. A layer is full by our own cut-off on what a further molecule gains, and a missing molecule's site is as it was before the inhibitor came. Further bonds, cross-links and reactions of a molecule's leftover ligands are left out, and only a few sorts of loss were searched. A form that has given off a by-product is assumed not to return, though on a hydroxylated oxide it might, by taking a neighbouring OH's proton.", "the_inhibitor's_fate": {"Cu(111)": {"note": "These leave out a possible way of decomposing, which wasn't searched.", "r²SCAN+rVV10": ["stays", "stays", "stays but may not fill its layer"], "rev-vdW-DF2": ["stays but may not fill its layer", "stays but may not fill its layer", "stays but may not fill its layer"], "optB88-vdW": ["stays but may not fill its layer", "stays but may not fill its layer", "stays but may not fill its layer"]}, "HfO₂": {"r²SCAN+rVV10": ["stays", "stays", "stays"], "rev-vdW-DF2": ["stays", "stays", "is thinned by heat"], "optB88-vdW": ["stays", "stays", "stays"], "HSE06-D3(BJ)": ["stays", "stays", "stays"], "ωB97M-V": ["stays", "stays", "stays"]}}, "log10_of_the_precursor's_uptake_on_Cu(111)_over_that_on_HfO₂": {"without the inhibitor": {"r²SCAN+rVV10": [0.0, -0.1, -0.8], "rev-vdW-DF2": [-1.6, -2.5, -2.8], "optB88-vdW": [-0.1, -0.8, -1.6], "spread": [1.6, 2.4, 2.0]}}, "at_250_C": {"the inhibitor": "By r²SCAN+rVV10, on Cu(111) the inhibitor stays, and on HfO₂ it stays. On Cu(111) the layer's form lasts only if the H that it loses is carried off. On Cu(111) H₂O removes a better-held molecule of the layer in very roughly 10^2 s (C₄H₇O₂* + H₂O → nPrCOOH + OH*, +0.9 eV). What that leaves can differ from the calculated gap. On Cu(111) the layer may decompose far sooner than calculated, by a scission that wasn't searched. On HfO₂ no rate is given for the layer's loss by H₂O. The film's own surface is like HfO₂, so in this model further doses of the inhibitor would fare on the film as they do there.", "without the inhibitor": "By r²SCAN+rVV10, on Cu(111) the precursor is taken up by reacting (HfCp(NMe₂)₃ → C₁₁H₂₂HfN₃* + H*, by C–H scission), at about 10^4 s⁻¹. On Cu(111) that holds only if the H that it loses doesn't return, which is unlikely unless it reacts further, as the step is uphill in free energy even with that H gone as H₂. On HfO₂ the precursor is taken up by reacting (O–H* + HfCp(NMe₂)₃ → O–Hf(C₅H₅)(NMe₂)₂* + HNMe₂), at about 10^4 s⁻¹. Its calculated uptake is within tenfold on the two by r²SCAN+rVV10 and optB88-vdW, but at least tenfold faster on HfO₂ by rev-vdW-DF2. It's over 1 s⁻¹ on both by all 3 methods."}}, "run_times": {"about": "Measured hours of all the calculations that this pair draws on, most of which other records share. A card is a GPU.", "programs": ["dft", "dft", "PET-MAD-S 1.6.0", "dft-python", "simple-dftd3 1.7"], "r²SCAN+rVV10": {"core_hours": 2714.09, "card_hours": 0.13}, "rev-vdW-DF2": {"core_hours": 319.87}, "optB88-vdW": {"core_hours": 461.56}, "HSE06-D3(BJ)": {"core_hours": 171.22, "card_hours": 0.12}, "ωB97M-V": {"core_hours": 501.8, "card_hours": 0.28}, "searches, and other runs": {"core_hours": 1580.37, "card_hours": 0.36}}}